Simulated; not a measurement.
{"formula": "IrSbS4", "space_group": "C2/m", "property": "effective masses", "method": {"name": "r²SCAN+rVV10 without spin–orbit coupling or phonons, as the bare bands' conductivity masses, averaged over each edge's carriers at 300 K", "program": "The DFT code and BoltzTraP2 26.3.1", "known_error": "In our tests against HSE06 with spin–orbit coupling, r²SCAN's mean masses were 8% off for the electrons of 12 semiconductors and 13% off for the holes of nine, which were mostly too light."}, "notes": ["The layers lie in the bc plane.", "A carrier's mass is the harmonic mean over directions.", "The distance to the next band is the least at one k-point, among the states within 0.1 eV of the edge.", "Spin–orbit coupling on its heavy atoms can change the masses markedly.", "Coordinates of k are in the reciprocal axes of the conventional cell.", "The remaining notes are on the crystal's structure and ground state.", "The gap in r²SCAN+rVV10 is typically 20 to 30% too narrow, by our tests."], "values": {"electron_mass_mₑ": 0.6, "electron_masses_by_direction_mₑ": {"along b": 0.38, "at 4° from the normal to the ab plane": 0.58, "at 4° from a": 1.5}, "electron_mass_within_layers_mₑ": 0.48, "electron_density_of_states_mass_mₑ": 0.7, "effective_density_of_conduction_states_at_300_K_per_cm3": 1.5e+19, "conduction_bottom_at": "zone-boundary point k = (1, 0, −0.5)", "distance_to_the_next_conduction_band_eV": 0.75, "hole_mass_mₑ": 0.89, "hole_masses_by_direction_mₑ": {"along b": 0.48, "at 27° from the normal to the ab plane": 1.0, "at 7° from [10−1]": 3.4}, "hole_mass_within_layers_mₑ": 0.77, "hole_density_of_states_mass_mₑ": 3.8, "effective_density_of_valence_states_at_300_K_per_cm3": 1.9e+20, "valence_top_at": "near k = (1, 0.28, −0.5)", "distance_to_the_next_valence_band_eV": 0.33}, "structure": {"cell": {"a": 12.655, "b": 3.603, "c": 6.203, "beta": 117.77}, "sites": [["Ir", "2a", 0, 0, 0], ["Sb", "2d", 0, 0.5, 0.5], ["S", "4i", 0.1238, 0, 0.8083], ["S", "4i", 0.3874, 0, 0.7421]], "relaxed_in": "r²SCAN+rVV10", "starting_structure": "a calculated one from the Alexandria database"}, "ground_state": {"method": "r²SCAN+rVV10", "program": "dft", "energy_above_hull_meV_per_atom": 0, "magnetic_order": "none"}, "run_times": {"this_property": ["r²SCAN+rVV10 single point with band energies, 2 runs (6 atoms, 80 k-points): 7 s (bands at 1 k-point) and 11 s (bands at 137 k-points) on 4 vCPUs (AMD EPYC).", "r²SCAN+rVV10 single point with band energies, 4 runs (6 atoms, 80 k-points): from 5 s (bands at 255 k-points) to 7 s (bands at 320 k-points) on 16 vCPUs (AMD EPYC), summing to 26 s.", "BoltzTraP2, band interpolation and Boltzmann transport (6 atoms, 3 bands, 633 irreducible k-points): 12 s on 4 vCPUs (AMD EPYC).", "Together these used 8.9 vCPU-minutes."]}}